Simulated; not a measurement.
{"formula": "SrPtGe2", "space_group": "Cmcm", "property": "electric field gradients and quadrupole couplings", "method": {"name": "r²SCAN", "program": "dft", "known_error": "These runs use's own PAW data, which differ from the ground state's."}, "notes": ["The gradients are for atoms at rest. Vzz is the tensor's principal value of largest size. A coupling is the size of eQVzz/h, for the isotope's tabulated quadrupole moment Q (Stone, IAEA, INDC(NDS)-0833, 2021). A site's number counts its element's sites in the structure's order.", "Spin–orbit coupling is left out, which can move the gradients at and beside Pt. In our tests it moved some heavy elements' by next to nothing, and Bi's in Bi₂Se₃ by over half.", "We haven't compared a gradient at Pt with measurement, so the known error doesn't cover it."], "caution": "Some of these results are doubtful; see the notes after them.", "values": {"sites": {"Sr": {"Vzz_1e21_V_per_m2": 2.27, "asymmetry": 0.2, "isotope": "87Sr", "quadrupole_coupling_size_MHz": 16.7, "highest_NQR_line_MHz": 2.78}, "Pt": {"Vzz_1e21_V_per_m2": -8.52, "asymmetry": 0.82, "Vzz_axis": "along b (towards a neighbouring Ge)"}, "Ge1": {"Vzz_1e21_V_per_m2": 7.76, "asymmetry": 0.1, "isotope": "73Ge", "quadrupole_coupling_size_MHz": 36.8, "highest_NQR_line_MHz": 6.12}, "Ge2": {"Vzz_1e21_V_per_m2": -6.73, "asymmetry": 0.75, "isotope": "73Ge", "quadrupole_coupling_size_MHz": 31.9, "highest_NQR_line_MHz": 5.06}}}, "structure": {"cell": {"a": 4.542, "b": 17.693, "c": 4.325}, "sites": [["Sr", "4c", 0, 0.1074, 0.25], ["Pt", "4c", 0, 0.32, 0.25], ["Ge", "4c", 0, 0.4601, 0.25], ["Ge", "4c", 0, 0.7515, 0.25]], "relaxed_in": "r²SCAN", "starting_structure": "a calculated one from the Alexandria database"}, "ground_state": {"method": "r²SCAN", "program": "dft", "energy_above_hull_meV_per_atom": 0, "magnetic_order": "none"}, "notes_on_the_results": {"notes": ["By Löwdin's projections in the DFT code, Pt's d orbitals hold 8.95 electrons, and dxy + dx²−y² − (dxz + dyz)/2 − dz² is −0.04, with z along the axis of Vzz. These counts move charge from anions to cations, so they compare only between sites with like neighbours, and to about 0.03 electron. A positive imbalance makes Vzz more positive, but uneven p orbitals, which aren't counted, often outweigh it.", "The gradient at Pt is what is left of large parts that cancel.", "At Sr, Ge1 and Ge2, a coarser mesh of k-points may change the gradient by up to a quarter, or by 0.04 × 10²¹ V/m² where it is small.", "Where the asymmetry is near 1, Vzz's sign and axis say little.", "The remaining notes are on the crystal's structure and ground state.", "Learned potentials relaxed some other structures of this formula and put them higher, and DFT didn't calculate them, so one may still be lower."]}, "run_times": {"this_property": ["r²SCAN single point with electric field gradients (8 atoms, 2,376 k-points): 4.4 min on 4 vCPUs (Intel Xeon).", "r²SCAN single point with electric field gradients on a coarser k-mesh as a check (8 atoms, 1,188 k-points): 63 s on 4 vCPUs (Intel Xeon).", "r²SCAN single point (8 atoms, 512 k-points): 30 s on 4 vCPUs (AMD EPYC).", "Together these used 24 vCPU-minutes."]}}